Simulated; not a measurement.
{"formula": "Ba2SrAl2As4", "space_group": "C2/m", "property": "lattice thermal conductivity", "of": {"temperature_K": 300}, "method": {"name": "the phonons' Boltzmann equation with three-phonon, four-phonon and isotope scattering, and wave-like tunnelling between branches, on forces from r²SCAN+rVV10", "program": "The DFT code, phono3py 4.13 and FourPhonon 1.3, with our own scripts for the force constants", "known_error": "In our test of r²SCAN near 300 K on 44 crystals that are bonded in three dimensions, it lay typically 13% above single crystals' measured values and 50% above polycrystals', and one in ten was off by a factor of 2."}, "notes": ["Ba and Sr are ordered here on sites with like surroundings, over which a real sample may mix them at random. The conductivity is the ordered model's. Scattering by disorder is left out, so the disordered alloy's may be several times lower, above all where it mixes unlike masses.", "The conductivity is a mean over directions, for the perfect lattice as it is at 0 K, whether or not that survives to this temperature.", "The force constants were fitted to the forces in 158 randomly displaced supercells, with Born charges found by perturbation theory with r²SCAN.", "The strongest bonds set the cubic forces' share, which says little of a loosely held atom.", "The carriers' medians are weighted by the heat that each mode carries, and that of the free path needn't be the product of the other two. These medians follow whichever modes still carry the heat, so more scattering can raise them.", "The carriers' speed along a direction is only its part that way, and the figures that name no direction are of the mean.", "Branches are counted from the lowest at each wavevector.", "The phonons' mesh has 1,350 wavevectors, and a listed mode's share of the heat is that of all its equivalent wavevectors together. The modes nearest Γ also stand for the longer waves that the mesh misses, so their shares, and those of the lowest frequencies, depend on the mesh.", "Tunnelling between branches is in the conductivity, and is left out of the shares of the heat and of the medians.", "An element's sites are numbered in the order in which the structure lists them.", "Wavevectors q are in the reciprocal axes of the conventional cell."], "caution": "The crystal's structure or ground state is in some doubt; see the notes after the results.", "values": {"conductivity_W_per_m_K": 2.6, "conductivity_by_axis_W_per_m_K": {"a": 2.0, "b": 4.0, "c": 1.8}, "principal_conductivities_W_per_m_K": [1.7, 2.0, 4.0], "isotopically_pure_conductivity_W_per_m_K": 2.6, "conductivity_in_100_nm_grains_W_per_m_K": 1.8, "conductivity_by_axis_within_one_100_nm_grain_W_per_m_K": {"a": 1.4, "b": 3.0, "c": 1.2}, "frequency_below_which_heat_is_carried_in_100_nm_grains_cm-1": {"50%": 56, "90%": 138}, "percent_of_heat_by_the_lowest_three_branches_in_100_nm_grains": 54, "lattice_thermal_diffusivity_mm2_per_s": 1.9, "isochoric_heat_capacity_MJ_per_m3_K": 1.4, "heat_carriers": {"median_free_path_nm": 25, "median_speed_km_per_s": 2.0, "median_lifetime_ps": 12, "percent_of_heat_capacity_that_carries_half_the_heat": 1.4}, "heat_carriers_along_the_best_direction": {"median_speed_km_per_s": 1.4, "median_lifetime_ps": 9.5, "percent_of_heat_capacity_that_carries_half_the_heat": 1.9}, "heat_carriers_along_the_worst_direction": {"median_speed_km_per_s": 1.5, "median_lifetime_ps": 14, "percent_of_heat_capacity_that_carries_half_the_heat": 0.49}, "frequency_below_which_heat_is_carried_cm-1": {"50%": 44, "90%": 118}, "percent_of_heat_by_frequency_cm-1": {"0 to 20": 14, "20 to 40": 31, "40 to 60": 20, "60 to 80": 10, "80 to 100": 10, "100 to 120": 5, "120 to 140": 3, "140 to 160": 2, "160 to 180": 1, "over 180": 4}, "percent_of_heat_by_branch": {"1": 16, "2": 24, "3": 26, "4": 4, "5": 4, "6": 3, "7 to 27": 23}, "modes_that_carry_the_most_heat": [{"branch": 3, "at": "q = (0, 1/15, 0)", "equivalent_wavevectors": 2, "frequency_cm-1": 24, "speed_km_per_s": 4.3, "lifetime_ps": 110, "percent_of_heat": 4.2}, {"branch": 3, "at": "q = (0, 0, 1/9)", "equivalent_wavevectors": 2, "frequency_cm-1": 22, "speed_km_per_s": 4.3, "lifetime_ps": 70, "percent_of_heat": 2.3}, {"branch": 3, "at": "q = (1/5, 1/15, 0)", "equivalent_wavevectors": 4, "frequency_cm-1": 29, "speed_km_per_s": 4.0, "lifetime_ps": 32, "percent_of_heat": 1.7}, {"branch": 2, "at": "q = (1/5, 0, −1/9)", "equivalent_wavevectors": 2, "frequency_cm-1": 13, "speed_km_per_s": 2.9, "lifetime_ps": 110, "percent_of_heat": 1.6}, {"branch": 3, "at": "q = (1/5, 0, 0)", "equivalent_wavevectors": 2, "frequency_cm-1": 18, "speed_km_per_s": 4.2, "lifetime_ps": 56, "percent_of_heat": 1.5}, {"branch": 3, "at": "q = (1/5, 1/15, −1/9)", "equivalent_wavevectors": 4, "frequency_cm-1": 30, "speed_km_per_s": 3.9, "lifetime_ps": 30, "percent_of_heat": 1.4}, {"branch": 2, "at": "q = (1/5, 1/15, 0)", "equivalent_wavevectors": 4, "frequency_cm-1": 18, "speed_km_per_s": 2.6, "lifetime_ps": 61, "percent_of_heat": 1.3}, {"branch": 2, "at": "q = (0, 1/15, 1/9)", "equivalent_wavevectors": 4, "frequency_cm-1": 19, "speed_km_per_s": 2.5, "lifetime_ps": 62, "percent_of_heat": 1.2}], "heat_capacity_weighted_anharmonic_linewidth_percent_of_frequency": 1.5, "cubic_forces_at_classical_thermal_displacements_percent_of_harmonic": 19, "four_phonon_percent_of_heat_carrying_phonons_scattering": 6, "tunnelling_percent_of_conductivity": 3}, "structure": {"cell": {"a": 16.29, "b": 4.175, "c": 7.9, "beta": 110.69}, "sites": [["Ba", "4i", 0.124, 0, 0.5448], ["Sr", "2a", 0, 0, 0], ["Al", "4i", 0.3281, 0, 0.0263], ["As", "4i", 0.2123, 0, 0.1781], ["As", "4i", 0.4707, 0, 0.2592]], "relaxed_in": "r²SCAN+rVV10", "starting_structure": "a calculated one from the Alexandria database"}, "ground_state": {"method": "r²SCAN+rVV10", "program": "dft", "energy_above_hull_meV_per_atom": 25, "magnetic_order": "none"}, "notes_on_the_results": {"notes": ["The direction of the lowest principal value lies 13° from c.", "The conductivity would be 7% higher without four-phonon scattering, and 2% lower in the relaxation-time approximation.", "Our own correction for the longest sound waves, which phono3py's mesh samples poorly, gives 10% of the conductivity.", "The grains' walls are taken to scatter every phonon. The conductivity in grains includes 0.09 W/(m K) of tunnelling, which was calculated again with the walls' scattering added to the modes' widths. The values by axis within one grain include tunnelling.", "Tunnelling isn't calculated again for the mean values without four-phonon scattering and with one isotope of each element, but is held at 0.09 W/(m K).", "By the fitted force constants, the lowest optical mode at Γ is 56 cm⁻¹, moving the atoms mostly along b, with 98% of its kinetic energy on Ba; and the lowest mode of the waves that double the cell, at q = (0, 0, 1/2), is 31 cm⁻¹, moving the atoms mostly along b, with 39% of its kinetic energy on Ba, 38% on As (21% on As1 and 17% on As2) and 15% on Sr. Under 40 cm⁻¹ the fit can be off by tens of cm⁻¹, and can hide a weak instability. A mode can be low because its atoms are heavy, so these shares needn't show which atom is held most loosely.", "A separate calculation of its harmonic spectrum, by frozen waves, found no imaginary mode at its own wavevectors.", "The remaining notes are on the crystal's structure and ground state.", "At its size, the gap in r²SCAN+rVV10 is typically 20 to 40% too narrow, by our tests, and can be under half the real one."]}, "run_times": {"this_property": ["Drawing of randomly displaced supercells: 1 s on 4 vCPUs (AMD EPYC).", "r²SCAN+rVV10 single point, 120 runs: from 8 s (45 atoms, 4 k-points) to 27 s (45 atoms, 18 k-points) on 16 vCPUs (AMD EPYC), summing to 24 min.", "r²SCAN+rVV10 single point, 42 runs: from 13 s to 24 s (both of those: 27 atoms, 2×2×2 k-mesh) on 4 vCPUs (AMD EPYC), summing to 14 min.", "r²SCAN DFPT permittivity and Born charges with their ground state (9 atoms, 160 k-points, further k-points of its own for the field's response): 60 s on 16 vCPUs (AMD EPYC).", "phono3py and FourPhonon, phonon Boltzmann transport with three-phonon scattering and randomly sampled four-phonon processes, after a fit of force constants to given forces (9 atoms, 1,350 three-phonon q-points): 5.4 min on 16 vCPUs (Intel Xeon).", "Together these used 9.0 vCPU-hours."]}}